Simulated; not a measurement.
{"formula": "CoRu3", "space_group": "P-6m2", "property": "thermal expansion", "method": {"name": "the quasi-harmonic approximation to first order (Grüneisen's relation), by finite displacements in r²SCAN", "program": "The DFT code for the forces and stresses, with our own scripts for the phonons and their sums", "known_error": "In our test of r²SCAN on 24 metals, mostly elements, the mean coefficient near 300 K was typically 10% from the measured one, and nine in ten were within 27%, while along an axis r²SCAN and PBEsol differed by up to 7 × 10⁻⁶/K in seven metals, and by 17 in a layered one."}, "notes": ["The phonons are frozen waves at 4 special wavevectors, in supercells of up to 16 atoms, with the crystal pulled and pushed by up to 0.8%.", "The wavevectors were chosen by the learned potential PET-OMat, which gives 7.3 × 10⁻⁶/K for the mean coefficient, on a structure that the potential relaxed and DFT didn't. In our tests such a set typically missed a denser one's mean coefficient by 1%, and one time in ten by 4%, and an axis by three times as much.", "The modes and the stiffness are kept as at 0 K, so above 300 K a real crystal's coefficient usually rises further than these do.", "The full quasi-harmonic approximation, which lets the crystal soften as it swells, is no surer than the first order. Here the full approximation takes each frequency as a straight line in the strain. In our test on seven cubic crystals, a fifth to a third of its rise over the first-order value came from that simplification.", "In our test, a finer set of wavevectors typically moved the Grüneisen parameter of a group of modes by under 0.1, but by up to 0.4, and its mean frequency by up to 6%.", "The listed modes are at the volume of 0 K, and their Grüneisen parameters are for pressure from all sides. A single mode's is less sure than a group's, above all at a low frequency.", "In a metal the axes are much less sure than their mean.", "Left out are defects, melting and other changes of phase, and any anharmonicity beyond the modes' shift with strain.", "The spins are held in their order of 0 K at every temperature, so the change of volume as that order is lost, as in Invar, is left out too, as is their heat capacity.", "Heat's excitation of an ion's low-lying d or f levels isn't calculated, so where such levels are unequally filled the axes can be far off.", "In our test of r²SCAN on magnetic metals, the mean coefficient was 1% too high for Fe, 18% too high for Co, 19% too low for Ni (against values from memory), and 2.4 times the measured one for Cr, which is near its Néel point.", "A mean coefficient is over the directions, and at one temperature unless a range is named. The bulk moduli are Reuss's bound. Those at 0 and 300 K are the static lattice's at those temperatures' volumes, so they have only the softening that comes from swelling. The modes are grouped by frequency, and their Grüneisen parameters are weighted by heat capacity. Those, the thermal pressures and any compliances are at the volume of 0 K with zero-point motion, and the mean coefficient is the thermal pressure over three times the modulus there.", "Wavevectors q are in the reciprocal axes of the conventional cell.", "The remaining notes are on the crystal's structure and ground state.", "r²SCAN puts the magnetic metals Cr, Fe and Co too low in energy beside many of their compounds, so one that has been made can seem unstable, most of all where that element is among its competing phases.", "r²SCAN can give a metal moments that are too large, or that the real one lacks, and can choose the wrong order."], "values": {"mean_linear_expansion_at_300_K_1e-6_per_K": 8.5, "expansion_by_axis_at_300_K_1e-6_per_K": {"a": 7.6, "b": 7.6, "c": 10.4}, "thermal_pressure_by_axis_at_300_K_MPa_per_K": {"a": 7.0, "b": 7.0, "c": 7.8}, "compliances_at_0_K_per_TPa": {"S11 + S12": 1.64, "S13": -0.49, "S33": 2.19}, "mean_linear_expansion_by_temperature_1e-6_per_K": {"100 K": 5.1, "200 K": 7.8, "300 K": 8.5, "400 K": 8.9, "500 K": 9.0, "700 K": 9.2, "1000 K": 9.4, "1300 K": 9.6}, "mean_linear_expansion_from_300_to_1000_K_1e-6_per_K": 9.1, "fully_quasi_harmonic_expansion_at_300_K_1e-6_per_K": 9.0, "electrons_part_of_expansion_1e-6_per_K": 0.1, "mean_gruneisen_parameter_at_300_K": 2.39, "mean_frequency_by_third_of_the_modes_cm-1": {"lowest": 134, "middle": 196, "highest": 245}, "gruneisen_parameter_by_third_of_the_modes": {"lowest": 2.5, "middle": 2.4, "highest": 2.3}, "part_of_mean_expansion_by_third_of_the_modes_1e-6_per_K": {"lowest": 3.0, "middle": 2.8, "highest": 2.5}, "thermal_pressure_at_300_K_MPa_per_K": 7.3, "zero_point_swelling_percent_of_volume": 0.37, "volume_at_300_K_Å3_per_atom": 13.05, "density_at_300_K_g_per_cm3": 11.52, "static_bulk_modulus_GPa": 288, "bulk_modulus_at_0_K_GPa": 284, "bulk_modulus_at_300_K_GPa": 278, "heat_capacity_at_constant_pressure_at_300_K_J_per_K_mol_atoms": 24.2, "specific_heat_at_300_K_J_per_g_K": 0.267, "electrons_part_of_heat_capacity_J_per_K_mol_atoms": 0.6, "calculated_wavevectors": [{"at": "A", "percent_of_zone": 6.2, "modes_as_cm-1_and_gruneisen_parameter": [[57, 2.1], [57, 2.1], [80, 1.7], [80, 1.7], [110, 2.6], [153, 1.6], [154, 2.7], [154, 2.7], [192, 1.16], [192, 1.16], [243, 4.37], [252, 2.0]]}, {"at": "q = (1/4, 0, 1/2)", "percent_of_zone": 37.5, "modes_as_cm-1_and_gruneisen_parameter": [[102, 2.6], [127, 2.6], [139, 1.7], [144, 1.7], [176, 3.17], [182, 2.41], [206, 2.75], [215, 2.04], [215, 1.37], [237, 2.26], [248, 2.1], [267, 2.51]]}, {"at": "L", "percent_of_zone": 18.8, "modes_as_cm-1_and_gruneisen_parameter": [[114, 3.1], [134, 2.4], [150, 2.2], [158, 2.4], [181, 2.51], [187, 2.87], [188, 2.76], [208, 2.96], [215, 1.67], [236, 2.64], [250, 2.51], [266, 2.79]]}, {"at": "q = (1/4, 1/4, 1/2)", "percent_of_zone": 37.5, "modes_as_cm-1_and_gruneisen_parameter": [[121, 3.2], [156, 4.1], [160, 2.0], [177, 2.2], [188, 2.37], [205, 2.15], [208, 2.89], [224, 2.21], [235, 2.4], [240, 2.03], [259, 2.81], [261, 1.93]]}]}, "structure": {"cell": {"a": 2.677, "c": 8.337}, "sites": [["Co", "1a", 0, 0, 0], ["Ru", "1b", 0, 0, 0.5], ["Ru", "2h", "1/3", "2/3", 0.2462]], "relaxed_in": "r²SCAN", "starting_structure": "an ordered model of a disordered alloy, made by putting other elements into a structure from the Materials Project or the Crystallography Open Database and relaxing it with the learned potential PET-OMat"}, "ground_state": {"method": "r²SCAN", "program": "dft", "energy_above_hull_meV_per_atom": 108, "magnetic_order": "ferromagnetic"}, "notes_on_the_results": {"notes": ["No mode at these wavevectors has a negative Grüneisen parameter.", "In DFT the crystal has no imaginary mode at the wavevectors that were calculated for these numbers, near the volume that zero-point motion gives it. The electrons are smeared by 0.25 eV, which can hide an instability that comes from states near the Fermi level. The crystal is stable throughout the zone in the learned potential PET-OMat, on a structure that the potential relaxed and DFT didn't.", "A separate calculation of its harmonic spectrum, by frozen waves, found no imaginary mode at its own wavevectors."]}, "run_times": {"this_property": ["The learned potential PET-OMat, relaxation, and quasi-harmonic phonons in supercells (4-atom unit cell): 44 s on 4 vCPUs (AMD EPYC).", "r²SCAN single point, 12 runs (4 atoms, 3,087 k-points, spin-polarised): 31 to 41 s each on 4 vCPUs (AMD EPYC), summing to 7.5 min.", "r²SCAN single point, 52 runs (spin-polarised): from 18 s (8 atoms, 264 k-points) to 1.7 min (16 atoms, 144 k-points) on 16 vCPUs (AMD EPYC), summing to 36 min.", "Together these used 10 vCPU-hours."]}}